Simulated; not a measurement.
{"formula": "NpIr5P2", "space_group": "Immm", "property": "plasma frequency and Fermi velocity", "method": {"name": "r²SCAN", "program": "The DFT code and BoltzTraP2 26.3.1", "known_error": "In our tests on 28 metals, its plasma frequencies missed the measured ones by 13% in the median and were mostly too high, most of all in the magnets Fe and FeSn, at 1.7 and 2.6 times the measured."}, "notes": ["BoltzTraP2 interpolated the bands from 966 irreducible k-points. The sums over the Fermi surface are at 300 K, without spin–orbit coupling. The plasma frequency is Drude's, unscreened. All electrons are taken to have one mean free path λ, which isn't calculated. Correlations that make electrons heavier are left out.", "In reality an actinide's 5f bands are much changed by spin–orbit coupling and by correlation, which are left out, so these figures are only a rough guide wherever those bands reach the Fermi level.", "These are the figures of the magnetic order that is given, and can change much with that order.", "The remaining notes are on the crystal's structure and ground state.", "A partly filled 5f shell has several states in r²SCAN, and a calculation can end in one that is up to 0.1 eV per atom above the lowest, with another gap and another ranking of the magnetic orders. In our tests, r²SCAN's volumes for metals with moments on uranium, plutonium or americium ran from 6% too small to 15% too large.", "The ground state's moments on neptunium are the spins alone, without the orbital moments that spin–orbit coupling brings. The real moments on neptunium, and their order, may be quite different, and in many such metals they vanish.", "DFT can miss strong correlation in the 5f bands of neptunium, so the real states at the Fermi level may be quite different.", "r²SCAN can give a metal moments that are too large, or that the real one lacks, and can choose the wrong order."], "structure": {"cell": {"a": 3.921, "b": 6.801, "c": 9.288}, "sites": [["Np", "2a", 0, 0, 0], ["Ir", "2d", 0.5, 0, 0.5], ["Ir", "8l", 0, 0.2071, 0.3552], ["P", "4j", 0.5, 0, 0.252]], "relaxed_in": "r²SCAN", "starting_structure": "a calculated one from the Alexandria database"}, "values": {"plasma_frequency_eV": 2.61, "rms_fermi_velocity_1e5_m_per_s": 3.79, "resistivity_times_mean_free_path_1e-16_ohm_m2": 29.2, "lowest_plasma_frequency_eV": 1.8, "highest_plasma_frequency_eV": 3.28, "resistivity_times_mean_free_path_along_best_axis_1e-16_ohm_m2": 19.7, "resistivity_times_mean_free_path_along_worst_axis_1e-16_ohm_m2": 53.4}, "ground_state": {"method": "r²SCAN", "program": "dft", "energy_above_hull_meV_per_atom": 0, "magnetic_order": "antiferromagnetic"}, "notes_on_the_results": {"notes": ["The plasma frequency is 3.28 eV along a, 2.55 along c and 1.80 along b, with a root mean square of 2.61. On their own k-mesh, these sums have 0.28 states per eV and atom at the Fermi level.", "The resistivity times λ is 19.7 × 10⁻¹⁶ Ω m² along a, 30.1 along c and 53.4 along b, with a harmonic mean of 29.2."]}, "run_times": {"this_property": ["r²SCAN single point with band energies, 9 runs (16 atoms, 360 k-points, spin-polarised): from 2.4 min (bands at 320 k-points) to 5.2 min (bands at 376 k-points) on 16 vCPUs (Intel Xeon), summing to 28 min.", "BoltzTraP2, band interpolation and Boltzmann transport, 4 runs (16 atoms): from 5 s (22 bands, 69 irreducible k-points) to 12 s (22 bands, 966 irreducible k-points) on 4 vCPUs (AMD EPYC), summing to 30 s.", "Together these used 7.4 vCPU-hours."]}}